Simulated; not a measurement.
{"series": "Ions by the loss of H from MH(NMe2), in the gas", "what_changes": "the central atom, M", "about": "These values are gathered from the members' own records, and the series may have further members that aren't given here. A pair of members is compared in the methods that have both. The methods disagree on it if two put it in opposite orders, each by more than any stated margin, and it's otherwise too close to tell if one is within that margin. Signs are counted likewise. A percentage is null where the mean size is within the margin. Agreement between methods doesn't show that they're right.", "quantities": [{"quantity": "the threshold at 0 K of dissociative attachment, with the electron on what is lost, in eV", "methods_and_checks": ["A threshold is the least energy that an electron has to bring for the parts at rest, with no barrier or resonance calculated, and a negative one means that the step gives out energy. Single points in PySCF, in a triple-zeta basis with diffuse functions (quadruple zeta for CCSD(T)), on ωB97X-D3(BJ) structures, with a shared spin–orbit shift and, unless the value is vertical, zero-point energy. A member may never have been made. Each ion has the lowest form that any start reached. Other isomers weren't searched for, and may lie lower. Thresholds of attachment aren't checked against measurements."], "members": [{"member": "e⁻ + MgH(NMe2) → Mg(NMe2) + H⁻", "ωB97M-V": 2.31, "PBE0-D3(BJ)": 2.19, "r²SCAN-D4": 2.13, "B2GP-PLYP-D3(BJ)": 2.34, "CCSD(T)": 2.25}, {"member": "e⁻ + HfH(NMe2) → Hf(NMe2) + H⁻", "ωB97M-V": 2.14, "PBE0-D3(BJ)": 2.27, "r²SCAN-D4": 2.29, "B2GP-PLYP-D3(BJ)": 2.33, "CCSD(T)": 2.23}, {"member": "e⁻ + ZnH(NMe2) → Zn(NMe2) + H⁻", "ωB97M-V": 2.76, "PBE0-D3(BJ)": 2.76, "r²SCAN-D4": 2.72, "B2GP-PLYP-D3(BJ)": 2.88, "CCSD(T)": 2.8}, {"member": "e⁻ + BH(NMe2) → B(NMe2) + H⁻", "ωB97M-V": 2.1, "PBE0-D3(BJ)": 2.55, "r²SCAN-D4": 2.59, "B2GP-PLYP-D3(BJ)": 2.51, "CCSD(T)": 2.19}, {"member": "e⁻ + AlH(NMe2) → Al(NMe2) + H⁻", "ωB97M-V": 0.86, "PBE0-D3(BJ)": 1.21, "r²SCAN-D4": 1.31, "B2GP-PLYP-D3(BJ)": 1.23, "CCSD(T)": 1.04}, {"member": "e⁻ + GaH(NMe2) → Ga(NMe2) + H⁻", "ωB97M-V": 0.51, "PBE0-D3(BJ)": 0.72, "r²SCAN-D4": 0.77, "B2GP-PLYP-D3(BJ)": 0.74, "CCSD(T)": 0.58}, {"member": "e⁻ + InH(NMe2) → In(NMe2) + H⁻", "ωB97M-V": 0.34, "PBE0-D3(BJ)": 0.47, "r²SCAN-D4": 0.51, "B2GP-PLYP-D3(BJ)": 0.42, "CCSD(T)": 0.31}, {"member": "e⁻ + SiH(NMe2) → Si(NMe2) + H⁻", "ωB97M-V": 2.5, "PBE0-D3(BJ)": 2.46, "r²SCAN-D4": 2.39, "B2GP-PLYP-D3(BJ)": 2.61, "CCSD(T)": 2.5}, {"member": "e⁻ + GeH(NMe2) → Ge(NMe2) + H⁻", "ωB97M-V": 2.18, "PBE0-D3(BJ)": 2.25, "r²SCAN-D4": 2.19, "B2GP-PLYP-D3(BJ)": 2.36, "CCSD(T)": 2.25}, {"member": "e⁻ + SnH(NMe2) → Sn(NMe2) + H⁻", "ωB97M-V": 1.96, "PBE0-D3(BJ)": 2.03, "r²SCAN-D4": 1.97, "B2GP-PLYP-D3(BJ)": 2.12, "CCSD(T)": 2.0}, {"member": "e⁻ + PH(NMe2) → P(NMe2) + H⁻", "note": "In the reference determinant of CCSD(T), P(NMe2) is a mixture of spins (⟨S²⟩ is 0.63, against 0.00 for a pure singlet), which makes CCSD(T) less sure.", "ωB97M-V": 2.33, "PBE0-D3(BJ)": 2.55, "r²SCAN-D4": 2.5, "B2GP-PLYP-D3(BJ)": 2.61, "CCSD(T)": 2.4}, {"member": "e⁻ + AsH(NMe2) → As(NMe2) + H⁻", "note": "The singlet of As(NMe2) lies too close to its triplet to be sure of its spin.", "ωB97M-V": 2.16, "PBE0-D3(BJ)": 2.27, "r²SCAN-D4": 2.22, "B2GP-PLYP-D3(BJ)": 2.33, "CCSD(T)": 2.19}, {"member": "e⁻ + SH(NMe2) → S(NMe2) + H⁻", "ωB97M-V": 2.16, "PBE0-D3(BJ)": 2.2, "r²SCAN-D4": 2.09, "B2GP-PLYP-D3(BJ)": 2.29, "CCSD(T)": 2.23}, {"member": "e⁻ + SeH(NMe2) → Se(NMe2) + H⁻", "ωB97M-V": 1.95, "PBE0-D3(BJ)": 2.02, "r²SCAN-D4": 1.93, "B2GP-PLYP-D3(BJ)": 2.11, "CCSD(T)": 2.05}, {"member": "e⁻ + TeH(NMe2) → Te(NMe2) + H⁻", "ωB97M-V": 1.76, "PBE0-D3(BJ)": 1.83, "r²SCAN-D4": 1.73, "B2GP-PLYP-D3(BJ)": 1.9, "CCSD(T)": 1.83}], "agreement": {"margin": 0.05, "all methods": {"on_each_member's_sign": {"agree": 15, "disagree": 0}, "on_each_pair's_order": {"agree": 85, "disagree": 10, "too_close_to_tell": 10}}, "PBE0-D3(BJ) against ωB97M-V": {"on_each_member's_sign": {"agree": 15, "disagree": 0}, "on_each_pair's_order": {"agree": 85, "disagree": 9, "too_close_to_tell": 11}, "mean_difference": 0.117, "mean_absolute_difference_as_percent_of_the_mean_size": 7.4, "mean_absolute_difference_in_changes_between_members_as_percent_of_their_mean_size": 21.3}, "r²SCAN-D4 against ωB97M-V": {"on_each_member's_sign": {"agree": 15, "disagree": 0}, "on_each_pair's_order": {"agree": 85, "disagree": 10, "too_close_to_tell": 10}, "mean_difference": 0.088, "mean_absolute_difference_as_percent_of_the_mean_size": 7.9, "mean_absolute_difference_in_changes_between_members_as_percent_of_their_mean_size": 29.1}, "B2GP-PLYP-D3(BJ) against ωB97M-V": {"on_each_member's_sign": {"agree": 15, "disagree": 0}, "on_each_pair's_order": {"agree": 87, "disagree": 4, "too_close_to_tell": 14}, "mean_difference": 0.184, "mean_absolute_difference_as_percent_of_the_mean_size": 9.9, "mean_absolute_difference_in_changes_between_members_as_percent_of_their_mean_size": 15.1}, "CCSD(T) against ωB97M-V": {"on_each_member's_sign": {"agree": 15, "disagree": 0}, "on_each_pair's_order": {"agree": 91, "disagree": 0, "too_close_to_tell": 14}, "mean_difference": 0.0553, "mean_absolute_difference_as_percent_of_the_mean_size": 3.6, "mean_absolute_difference_in_changes_between_members_as_percent_of_their_mean_size": 8.3}}}, {"quantity": "the threshold at 0 K of dissociative ionisation, in eV", "methods_and_checks": ["A threshold is the least energy that an electron has to bring for the parts at rest, with no barrier or resonance calculated, and a negative one means that the step gives out energy. Single points in PySCF, in a triple-zeta basis with diffuse functions (quadruple zeta for CCSD(T)), on ωB97X-D3(BJ) structures, with a shared spin–orbit shift and, unless the value is vertical, zero-point energy. A member may never have been made. Each ion has the lowest form that any start reached. Other isomers weren't searched for, and may lie lower. The check that follows covers only the members that are marked as within it. On 16 measured thresholds of dissociative ionisation (of halomethanes, three hydrides and three carbonyls), ωB97M-V is off by a mean of 0.25 eV (2.1%), which passes the limit of 3% that was set beforehand, as do its trends."], "members": [{"member": "e⁻ + MgH(NMe2) → Mg(NMe2)⁺ + H + 2 e⁻", "note": "In ωB97M-V the form found of Mg(NMe2)⁺ lies 0.06 eV above Mg and NMe2⁺ (rearranged), so it's at best metastable, and a loose complex of those would be lower. The singlet of Mg(NMe2)⁺ lies too close to its triplet to be sure of its spin.", "ωB97M-V": 9.92, "PBE0-D3(BJ)": 9.55, "r²SCAN-D4": 9.54, "B2GP-PLYP-D3(BJ)": 9.71, "CCSD(T)": 9.96}, {"member": "e⁻ + HfH(NMe2) → Hf(NMe2)⁺ + H + 2 e⁻", "note": "In the reference determinant of CCSD(T), Hf(NMe2)⁺ is a mixture of spins (⟨S²⟩ is 0.42, against 0.00 for a pure singlet), which makes CCSD(T) less sure.", "ωB97M-V": 8.8, "PBE0-D3(BJ)": 8.75, "r²SCAN-D4": 8.84, "B2GP-PLYP-D3(BJ)": 8.64, "CCSD(T)": 8.88}, {"member": "e⁻ + ZnH(NMe2) → Zn(NMe2)⁺ + H + 2 e⁻", "note": "In ωB97M-V the form found of Zn(NMe2)⁺ lies 1.19 eV above Zn and NMe2⁺ (rearranged), so it's at best metastable, and a loose complex of those would be lower.", "ωB97M-V": 10.79, "PBE0-D3(BJ)": 10.48, "r²SCAN-D4": 10.56, "B2GP-PLYP-D3(BJ)": 10.64, "CCSD(T)": 10.9}, {"member": "e⁻ + BH(NMe2) → B(NMe2)⁺ + H + 2 e⁻", "ωB97M-V": 11.29, "PBE0-D3(BJ)": 11.3, "r²SCAN-D4": 11.29, "B2GP-PLYP-D3(BJ)": 11.22, "CCSD(T)": 11.33}, {"member": "e⁻ + AlH(NMe2) → Al(NMe2)⁺ + H + 2 e⁻", "ωB97M-V": 9.32, "PBE0-D3(BJ)": 9.5, "r²SCAN-D4": 9.7, "B2GP-PLYP-D3(BJ)": 9.53, "CCSD(T)": 9.67}, {"member": "e⁻ + GaH(NMe2) → Ga(NMe2)⁺ + H + 2 e⁻", "ωB97M-V": 8.63, "PBE0-D3(BJ)": 8.59, "r²SCAN-D4": 8.78, "B2GP-PLYP-D3(BJ)": 8.68, "CCSD(T)": 8.83}, {"member": "e⁻ + InH(NMe2) → In(NMe2)⁺ + H + 2 e⁻", "ωB97M-V": 7.96, "PBE0-D3(BJ)": 7.81, "r²SCAN-D4": 7.96, "B2GP-PLYP-D3(BJ)": 7.8, "CCSD(T)": 7.98}, {"member": "e⁻ + SiH(NMe2) → Si(NMe2)⁺ + H + 2 e⁻", "ωB97M-V": 9.49, "PBE0-D3(BJ)": 9.58, "r²SCAN-D4": 9.65, "B2GP-PLYP-D3(BJ)": 9.47, "CCSD(T)": 9.62}, {"member": "e⁻ + GeH(NMe2) → Ge(NMe2)⁺ + H + 2 e⁻", "ωB97M-V": 9.34, "PBE0-D3(BJ)": 9.33, "r²SCAN-D4": 9.44, "B2GP-PLYP-D3(BJ)": 9.26, "CCSD(T)": 9.41}, {"member": "e⁻ + SnH(NMe2) → Sn(NMe2)⁺ + H + 2 e⁻", "ωB97M-V": 9.04, "PBE0-D3(BJ)": 8.96, "r²SCAN-D4": 9.05, "B2GP-PLYP-D3(BJ)": 8.87, "CCSD(T)": 9.03}, {"member": "e⁻ + PH(NMe2) → P(NMe2)⁺ + H + 2 e⁻", "ωB97M-V": 9.97, "PBE0-D3(BJ)": 10.0, "r²SCAN-D4": 10.0, "B2GP-PLYP-D3(BJ)": 9.87, "CCSD(T)": 9.95}, {"member": "e⁻ + AsH(NMe2) → As(NMe2)⁺ + H + 2 e⁻", "note": "In the reference determinant of B2GP-PLYP-D3(BJ), As(NMe2)⁺ is a mixture of spins (⟨S²⟩ is 0.91, against 0.75 for a pure doublet), which makes B2GP-PLYP-D3(BJ) less sure.", "ωB97M-V": 9.75, "PBE0-D3(BJ)": 9.74, "r²SCAN-D4": 9.77, "B2GP-PLYP-D3(BJ)": 9.68, "CCSD(T)": 9.7}, {"member": "e⁻ + SH(NMe2) → S(NMe2)⁺ + H + 2 e⁻", "ωB97M-V": 10.62, "PBE0-D3(BJ)": 10.62, "r²SCAN-D4": 10.58, "B2GP-PLYP-D3(BJ)": 10.5, "CCSD(T)": 10.57}, {"member": "e⁻ + SeH(NMe2) → Se(NMe2)⁺ + H + 2 e⁻", "ωB97M-V": 10.47, "PBE0-D3(BJ)": 10.41, "r²SCAN-D4": 10.39, "B2GP-PLYP-D3(BJ)": 10.26, "CCSD(T)": 10.36}, {"member": "e⁻ + TeH(NMe2) → Te(NMe2)⁺ + H + 2 e⁻", "note": "In ωB97M-V, Te(NMe2)⁺ is a mixture of spins (⟨S²⟩ is 0.24, against 0.00 for a pure singlet), and no energy is corrected for that.", "ωB97M-V": 10.03, "PBE0-D3(BJ)": 9.91, "r²SCAN-D4": 9.86, "B2GP-PLYP-D3(BJ)": 9.81, "CCSD(T)": 9.89}], "agreement": {"margin": 0.05, "all methods": {"on_each_member's_sign": {"agree": 15, "disagree": 0}, "on_each_pair's_order": {"agree": 94, "disagree": 7, "too_close_to_tell": 4}}, "PBE0-D3(BJ) against ωB97M-V": {"on_each_member's_sign": {"agree": 15, "disagree": 0}, "on_each_pair's_order": {"agree": 98, "disagree": 3, "too_close_to_tell": 4}, "mean_difference": -0.0593, "mean_absolute_difference_as_percent_of_the_mean_size": 1.0, "mean_absolute_difference_in_changes_between_members_as_percent_of_their_mean_size": 14.7}, "r²SCAN-D4 against ωB97M-V": {"on_each_member's_sign": {"agree": 15, "disagree": 0}, "on_each_pair's_order": {"agree": 97, "disagree": 4, "too_close_to_tell": 4}, "mean_difference": -0.000667, "mean_absolute_difference_as_percent_of_the_mean_size": 1.2, "mean_absolute_difference_in_changes_between_members_as_percent_of_their_mean_size": 18.8}, "B2GP-PLYP-D3(BJ) against ωB97M-V": {"on_each_member's_sign": {"agree": 15, "disagree": 0}, "on_each_pair's_order": {"agree": 99, "disagree": 2, "too_close_to_tell": 4}, "mean_difference": -0.0987, "mean_absolute_difference_as_percent_of_the_mean_size": 1.4, "mean_absolute_difference_in_changes_between_members_as_percent_of_their_mean_size": 11.7}, "CCSD(T) against ωB97M-V": {"on_each_member's_sign": {"agree": 15, "disagree": 0}, "on_each_pair's_order": {"agree": 98, "disagree": 2, "too_close_to_tell": 5}, "mean_difference": 0.044, "mean_absolute_difference_as_percent_of_the_mean_size": 1.0, "mean_absolute_difference_in_changes_between_members_as_percent_of_their_mean_size": 13.3}}}, {"quantity": "the threshold at 0 K of dissociative attachment, with the electron on what remains, in eV", "methods_and_checks": ["A threshold is the least energy that an electron has to bring for the parts at rest, with no barrier or resonance calculated, and a negative one means that the step gives out energy. Single points in PySCF, in a triple-zeta basis with diffuse functions (quadruple zeta for CCSD(T)), on ωB97X-D3(BJ) structures, with a shared spin–orbit shift and, unless the value is vertical, zero-point energy. A member may never have been made. Each ion has the lowest form that any start reached. Other isomers weren't searched for, and may lie lower. Thresholds of attachment aren't checked against measurements."], "members": [{"member": "e⁻ + MgH(NMe2) → Mg(NMe2)⁻ + H", "ωB97M-V": 1.85, "PBE0-D3(BJ)": 1.63, "r²SCAN-D4": 1.75, "B2GP-PLYP-D3(BJ)": 1.77, "CCSD(T)": 1.76}, {"member": "e⁻ + ZnH(NMe2) → Zn(NMe2)⁻ + H", "ωB97M-V": 2.1, "PBE0-D3(BJ)": 1.99, "r²SCAN-D4": 2.05, "B2GP-PLYP-D3(BJ)": 2.05, "CCSD(T)": 2.1}, {"member": "e⁻ + InH(NMe2) → In(NMe2)⁻ + H", "ωB97M-V": 0.99, "PBE0-D3(BJ)": 0.82, "r²SCAN-D4": 0.88, "B2GP-PLYP-D3(BJ)": 0.83, "CCSD(T)": 0.89}, {"member": "e⁻ + SiH(NMe2) → Si(NMe2)⁻ + H", "note": "The singlet of Si(NMe2)⁻ lies too close to its triplet to be sure of its spin.", "ωB97M-V": 3.21, "PBE0-D3(BJ)": 2.81, "r²SCAN-D4": 2.77, "B2GP-PLYP-D3(BJ)": 3.05, "CCSD(T)": 3.08}, {"member": "e⁻ + GeH(NMe2) → Ge(NMe2)⁻ + H", "note": "The singlet of Ge(NMe2)⁻ lies too close to its triplet to be sure of its spin.", "ωB97M-V": 2.68, "PBE0-D3(BJ)": 2.45, "r²SCAN-D4": 2.42, "B2GP-PLYP-D3(BJ)": 2.62, "CCSD(T)": 2.65}, {"member": "e⁻ + SnH(NMe2) → Sn(NMe2)⁻ + H", "ωB97M-V": 2.1, "PBE0-D3(BJ)": 1.91, "r²SCAN-D4": 1.89, "B2GP-PLYP-D3(BJ)": 2.04, "CCSD(T)": 2.06}, {"member": "e⁻ + PH(NMe2) → P(NMe2)⁻ + H", "ωB97M-V": 2.53, "PBE0-D3(BJ)": 2.48, "r²SCAN-D4": 2.5, "B2GP-PLYP-D3(BJ)": 2.51, "CCSD(T)": 2.48}, {"member": "e⁻ + AsH(NMe2) → As(NMe2)⁻ + H", "ωB97M-V": 2.08, "PBE0-D3(BJ)": 2.06, "r²SCAN-D4": 2.1, "B2GP-PLYP-D3(BJ)": 2.07, "CCSD(T)": 2.05}, {"member": "e⁻ + SH(NMe2) → S(NMe2)⁻ + H", "ωB97M-V": 1.76, "PBE0-D3(BJ)": 1.75, "r²SCAN-D4": 1.71, "B2GP-PLYP-D3(BJ)": 1.7, "CCSD(T)": 1.71}, {"member": "e⁻ + SeH(NMe2) → Se(NMe2)⁻ + H", "ωB97M-V": 1.31, "PBE0-D3(BJ)": 1.3, "r²SCAN-D4": 1.29, "B2GP-PLYP-D3(BJ)": 1.26, "CCSD(T)": 1.28}, {"member": "e⁻ + TeH(NMe2) → Te(NMe2)⁻ + H", "ωB97M-V": 0.9, "PBE0-D3(BJ)": 0.89, "r²SCAN-D4": 0.89, "B2GP-PLYP-D3(BJ)": 0.86, "CCSD(T)": 0.88}], "agreement": {"margin": 0.05, "all methods": {"on_each_member's_sign": {"agree": 11, "disagree": 0}, "on_each_pair's_order": {"agree": 49, "disagree": 3, "too_close_to_tell": 3}}, "PBE0-D3(BJ) against ωB97M-V": {"on_each_member's_sign": {"agree": 11, "disagree": 0}, "on_each_pair's_order": {"agree": 49, "disagree": 2, "too_close_to_tell": 4}, "mean_difference": -0.129, "mean_absolute_difference_as_percent_of_the_mean_size": 6.6, "mean_absolute_difference_in_changes_between_members_as_percent_of_their_mean_size": 17.1}, "r²SCAN-D4 against ωB97M-V": {"on_each_member's_sign": {"agree": 11, "disagree": 0}, "on_each_pair's_order": {"agree": 49, "disagree": 1, "too_close_to_tell": 5}, "mean_difference": -0.115, "mean_absolute_difference_as_percent_of_the_mean_size": 6.0, "mean_absolute_difference_in_changes_between_members_as_percent_of_their_mean_size": 17.8}, "B2GP-PLYP-D3(BJ) against ωB97M-V": {"on_each_member's_sign": {"agree": 11, "disagree": 0}, "on_each_pair's_order": {"agree": 51, "disagree": 0, "too_close_to_tell": 4}, "mean_difference": -0.0682, "mean_absolute_difference_as_percent_of_the_mean_size": 3.5, "mean_absolute_difference_in_changes_between_members_as_percent_of_their_mean_size": 6.4}, "CCSD(T) against ωB97M-V": {"on_each_member's_sign": {"agree": 11, "disagree": 0}, "on_each_pair's_order": {"agree": 50, "disagree": 0, "too_close_to_tell": 5}, "mean_difference": -0.0518, "mean_absolute_difference_as_percent_of_the_mean_size": 2.6, "mean_absolute_difference_in_changes_between_members_as_percent_of_their_mean_size": 5.3}}}]}